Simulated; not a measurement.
{"formula": "Cu7Ag", "space_group": "R-3m", "property": "relaxed structure and formation energy", "method": {"name": "r²SCAN", "program": "dft", "known_error": "On alloys and other crystals with few anions or none in our tests, it missed measured formation enthalpies by 0.05 eV per atom and volumes by 1.5% on average. Its competing phases and elements may have used any of our builds. Put on one zero, their energies agreed within 0.13 meV per atom in nine of ten, but about one magnetic run in fifty ended in another state."}, "notes": ["A learned potential took the relaxation's first steps, and DFT finished it. No distortion of lower symmetry was looked for, except any that an order of spins or orbitals brings, so the crystal may be unstable against one.", "The hull is built from a list of measured and predicted phases of these elements, in the same method. Most of those were relaxed by a learned potential and then loosely by DFT, which in a few left the potential's cell as it was.", "In our tests the cohesive energies of 22 transition metals missed by 0.4 eV per atom on average, and a compound carries its elements' errors in proportion.", "The states at the Fermi level are averaged over about 0.1 eV.", "A label such as Cu1 counts that element's sites, in the structure's order.", "The formation energy is relative to fcc Cu and fcc Ag."], "values": {"formation_energy_eV_per_atom": 0.073, "energy_above_hull_meV_per_atom": 73, "cohesive_energy_eV_per_atom": 3.69, "band_gap_eV": 0.0, "states_at_fermi_level_per_eV_per_atom": 0.28, "unenhanced_sommerfeld_coefficient_mJ_per_K2_per_mol_of_atoms": 0.66, "density_g_per_cm3": 9.33, "volume_Å3_per_atom": 12.29, "magnetic_order": "none", "dimensions_of_bonding": 3, "is_polar": false, "nearest_neighbours_Å": {"Cu–Cu": 2.51, "Ag–Ag": 2.61}, "neighbours": {"Cu1": "12 Cu (6 at 2.52 and 6 at 2.61 Å) [cuboctahedron]", "Cu2": "9 Cu (3 at 2.51 and 6 at 2.61 Å) and 3 Ag at 2.76 Å [cuboctahedron]", "Cu3": "12 Cu (3 at 2.51, 3 at 2.52 and 6 at 2.61 Å) [cuboctahedron]", "Cu4": "12 Cu (6 at 2.52 and 6 at 2.61 Å) [cuboctahedron]", "Ag": "6 Ag at 2.61 Å and 6 Cu at 2.76 Å [cuboctahedron]"}, "lowest_mixture_of_other_formulas": [{"formula": "Cu", "share_of_atoms": 0.875}, {"formula": "Ag", "share_of_atoms": 0.125}], "energy_above_that_mixture_meV_per_atom": 73}, "structure": {"cell": {"a": 2.607, "c": 50.116}, "sites": [["Cu", "3a", 0, 0, 0], ["Cu", "6c", 0, 0, 0.1206], ["Cu", "6c", 0, 0, 0.2528], ["Cu", "6c", 0, 0, 0.3736], ["Ag", "3b", 0, 0, 0.5]], "relaxed_in": "r²SCAN", "before_relaxation": {"source": "a calculated one from the Open Quantum Materials Database", "space_group": "R-3m", "cell": {"a": 2.624, "c": 50.975}, "sites": [["Cu", "3a", 0, 0, 0], ["Cu", "6c", 0, 0, 0.1211], ["Cu", "6c", 0, 0, 0.2525], ["Cu", "6c", 0, 0, 0.3737], ["Ag", "3b", 0, 0, 0.5]]}}, "notes_on_the_results": {"notes": ["Another structure of this formula, one from OQMD in space group Pmmm, lies 22 meV per atom below the crystal. That structure has a formation energy of 0.051 eV per atom and 12.2 Å³ per atom, and is listed with 8 atoms in its primitive cell. On its own mesh of k-points, that structure's gap is zero in r²SCAN.", "No lower state came from starting with parallel spins."]}, "run_times": {"relaxation_and_ground_state": ["The learned potential PET-MAD, first guess at the structure, which DFT may not use (8 atoms): 12 s on 4 vCPUs (AMD EPYC).", "r²SCAN single point, 5 runs (8 atoms): from 7 s (100 k-points, spin-polarised) to 20 s (961 k-points) on 4 vCPUs (Intel Xeon), summing to 66 s.", "r²SCAN relaxation (8 atoms, 392 k-points, 6 steps): 17 s on 4 vCPUs (Intel Xeon).", "r²SCAN relaxation (8 atoms, 961 k-points, 4 steps): 6 s on 16 vCPUs (AMD EPYC).", "r²SCAN single point with band energies (8 atoms, 512 k-points, bands at 266 k-points): 12 s on 16 vCPUs (Intel Xeon).", "Together these used 11 vCPU-minutes."]}}